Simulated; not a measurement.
{"formula": "Cs2Ca3Br8", "space_group": "C2/m", "property": "relaxed structure and formation energy", "method": {"name": "r²SCAN+rVV10", "program": "dft"}, "notes": ["A learned potential took the relaxation's first steps, and DFT finished it. No distortion of lower symmetry was looked for, except any that an order of spins or orbitals brings, so the crystal may be unstable against one.", "The hull is built from a list of measured and predicted phases of these elements, in the same method. Most of those were relaxed by a learned potential and then loosely by DFT, which in a few left the potential's cell as it was.", "A label such as Ca1 counts that element's sites, in the structure's order.", "The formation energy is relative to bcc Cs, fcc Ca and solid Br₂.", "Our list of phases has no other structure of this formula, so none was compared.", "The gap of a halide in r²SCAN+rVV10 is typically 25 to 35% too narrow, by our tests."], "values": {"formation_energy_eV_per_atom": -2.223, "energy_above_hull_meV_per_atom": 43, "cohesive_energy_eV_per_atom": 3.77, "band_gap_eV": 5.04, "gap_is_direct": false, "least_direct_gap_eV": 5.12, "density_g_per_cm3": 3.27, "volume_Å3_per_atom": 40.09, "magnetic_order": "none", "dimensions_of_bonding": 3, "is_polar": false, "nearest_neighbours_Å": {"Ca–Br": 2.86, "Cs–Br": 3.52}, "neighbours": {"Cs": "6 Br (3 at 3.52, 1 at 3.60 and 2 at 3.63 Å) [CsBr₆ trigonal prism]", "Ca1": "6 Br (4 at 2.86 and 2 at 2.92 Å) [CaBr₆ octahedron, angles 85 to 95°]", "Ca2": "6 Br (2 at 2.86, 2 at 2.88 and 2 at 2.99 Å) [CaBr₆ octahedron, angles 83 to 99°]", "Br1": "3 Ca (1 at 2.92 and 2 at 2.99 Å) and 1 Cs at 3.60 Å", "Br2": "2 Ca at 2.86 Å (93° apart) and 1 Cs at 3.52 Å", "Br3": "2 Ca at 2.86 and 2.88 Å (98° apart) and 2 Cs at 3.52 and 3.63 Å"}, "lowest_mixture_of_other_formulas": [{"formula": "CsCaBr3", "space_group": "I4/mcm", "share_of_atoms": 0.769, "formation_energy_eV_per_atom": -2.256, "structure_is_by_analogy": true}, {"formula": "CaBr2", "space_group": "R-3m", "share_of_atoms": 0.231, "formation_energy_eV_per_atom": -2.298, "structure_is_from": "Alexandria"}], "energy_above_that_mixture_meV_per_atom": 43}, "structure": {"cell": {"a": 17.168, "b": 8.579, "c": 7.423, "beta": 107.55}, "sites": [["Cs", "4i", 0.2636, 0, 0.8295], ["Ca", "2a", 0, 0, 0], ["Ca", "4h", 0, 0.2588, 0.5], ["Br", "4i", 0.0957, 0, 0.3993], ["Br", "4i", 0.3913, 0, 0.5377], ["Br", "8j", 0.0964, 0.2321, 0.8904]], "relaxed_in": "r²SCAN+rVV10", "before_relaxation": {"source": "a calculated one from the Alexandria database", "space_group": "C2/m", "cell": {"a": 17.442, "b": 8.807, "c": 7.589, "beta": 108.02}, "sites": [["Cs", "4i", 0.2677, 0, 0.8294], ["Ca", "2a", 0, 0, 0], ["Ca", "4h", 0, 0.2581, 0.5], ["Br", "4i", 0.094, 0, 0.3989], ["Br", "4i", 0.3942, 0, 0.537], ["Br", "8j", 0.097, 0.2255, 0.8874]]}}, "notes_on_the_results": {"notes": ["Through its 6 Br, each Ca shares edges with 4 Ca. That count leaves out Cs.", "The CaBr₂ in the mixture lies 7 meV per atom below a measured form, which is in space group Pnnm (COD 4031227).", "The relaxed crystal is itself among the listed phases, one from Alexandria.", "No moments survive from a start with parallel spins.", "The band gap is indirect, from the zone-boundary point k = (0.5, 0.5, −0.5) to Γ. The least direct gap lies at Γ. Here k is in the reciprocal axes of the conventional cell."], "on_the_method": {"known_error": "On compounds with a large volume per atom in our tests, it missed measured formation enthalpies by 0.06 eV per atom and volumes by 1.7% on average. Its competing phases and elements may have used any of our builds. Put on one zero, their energies agreed within 0.13 meV per atom in nine of ten, but about one magnetic run in fifty ended in another state."}}, "run_times": {"relaxation_and_ground_state": ["The learned potential PET-MAD, first guess at the structure, which DFT may not use (13 atoms): 15 s on 4 vCPUs (Intel Xeon).", "r²SCAN+rVV10 single point (13 atoms, 24 k-points, spin-polarised): 6 s on 16 vCPUs (AMD EPYC).", "r²SCAN+rVV10 relaxation, 2 runs (13 atoms): 5 s (24 k-points, 6 steps) and 16 s (80 k-points, 2 steps) on 16 vCPUs.", "r²SCAN+rVV10 single point with band energies, 2 runs (13 atoms, 24 k-points): 8 s (bands at 27 k-points) and 11 s (bands at 65 k-points) on 16 vCPUs (AMD EPYC).", "Together these used 13 vCPU-minutes."]}}